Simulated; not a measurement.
{"formula": "BaMnFeF7", "space_group": "C2/c", "property": "relaxed structure and formation energy", "method": {"name": "r²SCAN+U (U = 1.7 eV on Mn and 2.5 eV on Fe)", "program": "dft", "known_error": "On oxides and halides with a U in our tests, it missed measured formation enthalpies by 0.03 eV per atom and volumes by 1% on average. Its competing phases and elements may have used any of our builds. Put on one zero, their energies agreed within 0.13 meV per atom in nine of ten, but about one magnetic run in fifty ended in another state."}, "notes": ["A learned potential took the relaxation's first steps, and DFT finished it. No distortion of lower symmetry was looked for, except any that an order of spins or orbitals brings, so the crystal may be unstable against one.", "The hull is built from a list of measured and predicted phases of these elements, in the same method. Most of those were relaxed by a learned potential and then loosely by DFT, which in a few left the potential's cell as it was.", "The energies of the metals with a U, and of O₂, F₂ and Cl₂, each have a shift that is fitted to measured formation enthalpies.", "In our tests on fluorides of Cr and Co, the method favoured the metal's higher valence by about 0.2 eV per metal atom, which bears on the energy above the hull.", "A label such as Mn1 counts that element's sites, in the structure's order.", "The formation energy is relative to bcc Ba, Mn's fitted energy, Fe's fitted energy and F₂'s fitted energy.", "In our tests on five chlorides and bromides, the gap in r²SCAN with a U was up to 1.5 eV too narrow. We have tested no fluoride, whose gap may be several eV too narrow.", "r²SCAN+U can choose the wrong magnetic order, or give one to a crystal that really has none."], "structure": {"cell": {"a": 13.796, "b": 5.317, "c": 14.74, "beta": 90.86}, "sites": [["Ba", "8f", 0.1905, 0.4537, 0.121], ["Mn", "4a", 0, 0, 0], ["Mn", "4e", 0, 0.9577, 0.25], ["Fe", "8f", 0.1184, 0.5001, 0.3742], ["F", "8f", 0.008, 0.3785, 0.6607], ["F", "8f", 0.0539, 0.0952, 0.1279], ["F", "8f", 0.0803, 0.3288, 0.4837], ["F", "8f", 0.1201, 0.2123, 0.2957], ["F", "8f", 0.1286, 0.1956, 0.9533], ["F", "8f", 0.1682, 0.2887, 0.7767], ["F", "8f", 0.25, 0.0612, 0.5869]], "relaxed_in": "r²SCAN+U (U = 1.7 eV on Mn and 2.5 eV on Fe)", "before_relaxation": {"source": "a measured one from the Crystallography Open Database", "space_group": "C2/c", "cell": {"a": 13.797, "b": 5.343, "c": 14.764, "beta": 90.83}, "sites": [["Ba", "8f", 0.1904, 0.4562, 0.1208], ["Mn", "4a", 0, 0, 0], ["Mn", "4e", 0, 0.9614, 0.25], ["Fe", "8f", 0.1206, 0.492, 0.3773], ["F", "8f", 0.0116, 0.3635, 0.6594], ["F", "8f", 0.0534, 0.0723, 0.1309], ["F", "8f", 0.0819, 0.3331, 0.4855], ["F", "8f", 0.1222, 0.23, 0.2861], ["F", "8f", 0.1262, 0.217, 0.95], ["F", "8f", 0.1665, 0.3042, 0.7757], ["F", "8f", 0.2453, 0.0526, 0.5914]]}}, "values": {"formation_energy_eV_per_atom": -3.241, "energy_above_hull_meV_per_atom": 0, "band_gap_eV": 1.72, "gap_is_direct": true, "least_direct_gap_eV": 1.72, "density_g_per_cm3": 4.68, "volume_Å3_per_atom": 13.51, "magnetic_order": "ferrimagnetic", "kind_of_order_is_decided_in_this_method": true, "net_moment_μB_per_formula_unit": 0.0, "dimensions_of_bonding": 3, "is_polar": false, "nearest_neighbours_Å": {"Fe–F": 1.92, "Mn–F": 2.08, "Ba–F": 2.68}, "neighbours": {"Ba": "12 F at 2.68 to 3.23 Å [distorted BaF₁₂ anticuboctahedron]", "Mn1": "6 F (2 at 2.08, 2 at 2.09 and 2 at 2.18 Å) [MnF₆ octahedron, angles 83 to 97°]", "Mn2": "8 F (6 at 2.09 to 2.24 and 2 at 2.69 Å)", "Fe": "6 F at 1.92 to 2.00 Å [FeF₆ octahedron, angles 85 to 98°]", "F1 and F3": "1 Fe at 1.92 to 1.93 Å, 1 Mn at 2.09 to 2.22 Å (Fe–F–Mn 112 to 130°) and 1 Ba at 2.74 to 2.77 Å", "F2": "2 Mn at 2.08 and 2.09 Å (125° apart) and 1 Ba at 2.68 Å", "F4 and F5": "1 Fe at 1.92 to 2.00 Å, 1 Mn at 2.18 to 2.24 Å (Fe–F–Mn 121 to 130°) and 2 Ba at 2.85 to 3.18 Å", "F6": "1 Fe at 1.96 Å, 1 Mn at 2.69 Å and 2 Ba at 2.69 and 2.76 Å", "F7": "1 Fe at 1.92 Å and 3 Ba (1 at 2.76, 1 at 2.90 and 1 at 3.23 Å)"}, "shortest_distances_of_other_pairs_Å": {"Mn–Fe": 3.44, "Ba–Fe": 3.57, "Mn–Mn": 3.69, "Ba–Mn": 3.97}, "lowest_mixture_of_other_formulas": [{"formula": "BaFeF5", "space_group": "P2_1/c", "share_of_atoms": 0.7, "formation_energy_eV_per_atom": -3.359, "structure_is_from": "the Materials Project"}, {"formula": "MnF2", "space_group": "P4_2/mnm", "share_of_atoms": 0.3, "formation_energy_eV_per_atom": -2.953, "structure_is_from": "the Materials Project"}], "energy_above_that_mixture_meV_per_atom": -4}, "measured": ["Measured at 295 K: a = 13.797 Å, b = 5.343 Å, c = 14.764 Å and β = 90.83° (Personal communication to COD, 2016; COD 3500049). The relaxed volume is 0.7% smaller. In the measured cell, the relaxed fractional coordinates put every atom within 0.18 Å of its measured place.", "Measured: volume 13.60 Å³/atom (295 K, diffraction)."], "notes_on_the_results": {"notes": ["Through its 12 F, Ba shares faces with 1 Ba and 2 Fe, edges with 3 Ba, 4 Mn and 2 Fe, and corners with 2 Ba, 2 Mn and 1 Fe. Through its 6 F, Mn1 shares edges with 2 Ba, and corners with 4 Ba, 2 Mn (Mn–F–Mn 125°) and 4 Fe. Through its 8 F, Mn2 shares edges with 6 Ba and 2 Fe, and corners with 2 Mn and 2 Fe. Through its 6 F, Fe shares faces with 2 Ba, edges with 2 Ba and 1 Mn, and corners with 1 Ba and 3 Mn.", "Another structure of this formula, a measured one (COD 1000498) in space group P2_1/c, lies 4 meV per atom below the crystal, which counts as a tie, and its volume is about 2% larger.", "The relaxed crystal is itself among the listed phases, and the Materials Project or the COD lists a sample in its space group.", "Occupations of the d shells' natural orbitals, out of 1 for each spin, with U = 2.5 eV on Fe and 1.7 eV on Mn: Mn1, majority 1.00 × 3, 0.99, 0.98 and minority 0.08, 0.06, 0.03, 0.02 × 2; Mn2, majority 1.00 × 2, 0.99 × 3 and minority 0.06, 0.05, 0.03 × 2, 0.02; Fe, majority 1.00, 0.99 × 4 and minority 0.21, 0.20, 0.09, 0.08 × 2.", "The band gap is direct, at the zone-boundary point k = (0.5, 0.5, 0). Both edges of the gap belong to the spin of the positive moments. The conduction bands are as low at Γ, to within 0.01 eV. Here k is in the reciprocal axes of the conventional cell."]}, "run_times": {"relaxation_and_ground_state": ["The learned potential PET-OMat, first guess at the structure, which DFT may not use (40 atoms): 10 s on 4 vCPUs (AMD EPYC).", "r²SCAN+U single point, 57 runs (spin-polarised): from 16 s (40 atoms, 24 k-points, light settings) to 1.7 min (80 atoms, 40 k-points) on 16 vCPUs (AMD EPYC), summing to 31 min.", "r²SCAN+U relaxation, 3 runs (spin-polarised): from 26 s (40 atoms, 24 k-points, 6 steps) to 58 s (80 atoms, 12 k-points, 5 steps) on 16 vCPUs (AMD EPYC), summing to 1.9 min.", "r²SCAN+U single point with band energies, 2 runs (40 atoms, 80 k-points, spin-polarised): 60 s (bands at 30 k-points) and 74 s (bands at 36 k-points) on 16 vCPUs (AMD EPYC).", "Together these used 9.4 vCPU-hours."]}}